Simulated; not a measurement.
{"formula": "Sc6IrTe2", "space_group": "P-62m", "property": "surface energy and work function", "of": {"face": "(1 1 -2 0)", "terminations": ["Sc, with 2 Sc at 0.36 Å and IrTe2 at 1.86 Å beneath it as cut", "Sc, with 2 Sc at 2.07 Å beneath it as cut"]}, "method": {"name": "r²SCAN on a slab", "program": "dft", "known_error": "In our r²SCAN tests on four faces of Fe and Ni, work functions were 0.25 to 1.0 eV too low, and Fe's mean surface energy matched measurement; other magnets' are untested."}, "notes": ["The slab was started in the crystal's magnetic order, and no other was tried at the face.", "The surface stress is rough: in our test on one face of a metal, it went from 0.8 to 1.9 N/m with the mesh and the thickness.", "The cut isn't flat, but goes round some atoms.", "The cut breaks 23.3 Sc–Te (3.01 to 3.07 Å) and 15.6 Sc–Sc (3.46 Å) bonds per nm², for the two new faces together.", "The slab's two sides differ, so its energy and stress are their means, and any pair of numbers is in the order of the terminations.", "The slab is bare and stoichiometric. A learned potential (PET-OMat) chose its cut and starting positions, from which r²SCAN relaxed it, with its middle held. A reconstruction may have been missed, and no other thickness was tried.", "The values leave out spin–orbit coupling."], "caution": "The crystal's structure or ground state is in some doubt; see the notes after the results.", "structure": {"cell": {"a": 7.748, "c": 3.832}, "sites": [["Sc", "3f", 0.3873, 0, 0], ["Sc", "3g", 0.7597, 0, 0.5], ["Ir", "1a", 0, 0, 0], ["Te", "2d", "1/3", "2/3", 0.5]], "relaxed_in": "r²SCAN", "starting_structure": "a calculated one from the Materials Cloud three-dimensional crystals database, as copied in the data set Massive Atomic Diversity", "slab": {"atoms": 27, "thickness_A": 11.6, "surface_cell": {"a": 3.83, "b": 13.42, "gamma": 90.0}}}, "values": {"mean_surface_energy_J_per_m2": 0.92, "work_function_eV": [3.28, 2.97], "mean_tensile_surface_stress_averaged_over_directions_N_per_m": 0.0, "outer_atoms_move_out_from_slab_middle_A": [{"Sc": 0.18}, {"Sc": -0.09}]}, "ground_state": {"method": "r²SCAN", "program": "dft", "energy_above_hull_meV_per_atom": 8, "magnetic_order": "ferromagnetic", "kind_of_order_is_decided_in_this_method": false}, "notes_on_the_results": {"notes": ["Another cut of this face gives 0.91 J/m², as the mean of its two sides.", "The remaining notes are on the crystal's structure and ground state.", "The magnetic order is undecided, since the lowest states are too close to rank with confidence. DFT often gives a metal weak moments that the real one lacks, so this one's may not be real."]}, "run_times": {"this_property": ["The learned potential PET-OMat, first guess at the structure, which DFT may not use (9 atoms): 7 s on 4 vCPUs (Intel Xeon).", "The learned potential PET-OMat, screening and relaxations of candidate slabs, 3 runs (at most 96 atoms): from 35 s (1 face) to 3.9 min (9 faces) on 16 vCPUs (AMD EPYC), summing to 5.7 min.", "r²SCAN relaxation in a fixed cell, 4 runs (spin-polarised, cell with vacuum): from 1.9 min (27 atoms, 25 k-points, 6 steps) to 3.3 min (27 atoms, 30 k-points, 5 steps) on 16 vCPUs (AMD EPYC), summing to 11 min.", "r²SCAN single point, 10 runs (spin-polarised): from 43 s (9 atoms, 833 k-points) to 4.3 min (27 atoms, 75 k-points, cell with vacuum) on 16 vCPUs (AMD EPYC), summing to 23 min.", "Together these used 10 vCPU-hours.", "These runs were for 4 cuts of its faces together."]}}